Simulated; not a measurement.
{"formula": "Ni13In9", "space_group": "C2/m", "property": "pair of antisites", "of": {"defect": "In and Ni on each other's sites", "charge": 0}, "method": {"name": "r²SCAN supercell, relaxed in a fixed cell", "program": "dft", "known_error": "It wasn't checked against measurement; in our tests larger cells changed it by up to 0.52 eV, and may change it by more where the two atoms aren't neighbours or leave their sites."}, "notes": ["Two nearby atoms of unlike elements, from among In and Ni, were exchanged in a supercell of 88 atoms that repeats every 10.4 Å, and all atoms were relaxed in the fixed cell.", "An element's sites are numbered in the order in which the structure lists them."], "structure": {"cell": {"a": 10.401, "b": 8.354, "c": 8.999, "beta": 125.36}, "sites": [["Ni", "2a", 0, 0, 0], ["Ni", "4f", 0.25, 0.25, 0.5], ["Ni", "4h", 0, 0.264, 0.5], ["Ni", "4i", 0.2601, 0, 0.0199], ["Ni", "4i", 0.4528, 0, 0.6764], ["Ni", "8j", 0.1946, 0.2579, 0.1595], ["In", "2b", 0, 0.5, 0], ["In", "4i", 0.1753, 0, 0.6177], ["In", "4i", 0.2903, 0, 0.3342], ["In", "8j", 0.0414, 0.2115, 0.8097]], "relaxed_in": "r²SCAN", "starting_structure": "a calculated one from the Materials Project"}, "values": {"energy_to_exchange_two_nearby_atoms_eV": 0.77}, "ground_state": {"method": "r²SCAN", "program": "dft", "energy_above_hull_meV_per_atom": 56, "magnetic_order": "none"}, "notes_on_the_results": {"notes": ["The cheapest pair that stays exchanged is In1–Ni4 (2.60 Å), whose exchange takes 0.77 eV.", "The mean distance to the atoms that were nearest to each site goes from 2.63 to 2.58 Å with Ni on In1's site (1 In and 7 Ni, which end at 2.41 to 2.70 Å) and from 2.69 to 2.75 Å with In on Ni4's site (7 Ni and 3 In, which end at 2.58 to 2.90 Å).", "A learned potential (PET-OMat) gave DFT its first guesses, and found no other low minimum by pushing the atoms around this pair, leaving aside any in which it goes back. Also relaxed: In1–Ni2 (4.22 Å), 0.32 eV higher; In2–Ni2 (2.65 Å), 0.39 eV higher; In1–Ni1 (4.18 Å), 0.40 eV higher; In1–Ni5 (2.66 Å), 0.41 eV higher; In4–Ni5 (2.61 Å), 0.46 eV higher; In1–Ni6 (2.62 Å), 0.65 eV higher; In3–Ni2 (2.74 Å), 0.70 eV higher; In3–Ni4 (2.66 Å), 0.73 eV higher; In4–Ni2 (2.70 Å), 0.73 eV higher; In1–Ni3 (5.01 Å), 0.73 eV higher; In3–Ni5 (2.51 Å), 0.74 eV higher; In4–Ni4 (2.63 Å), 0.76 eV higher; and 13 more. That comparison is only on the relaxation's coarser k-points. In4–Ni6 (2.61 Å), In2–Ni6 (2.61 Å) and In3–Ni5 (2.73 Å) don't count, since on relaxing one of the two atoms goes back to its own site. Further pairs were relaxed only with that potential, which puts In4–Ni3 (2.60 Å), In4–Ni4 (2.96 Å), In2–Ni4 (3.19 Å) and In2–Ni3 (2.66 Å) higher, though it can misrank them."]}, "run_times": {"this_property": ["The learned potential PET-OMat, relaxations of a supercell with an antisite pair, 2 runs (88 atoms): 62 s (4 defect positions) and 2.1 min (29 defect positions) on 16 vCPUs.", "r²SCAN relaxation in a fixed cell, 38 runs (88 atoms, 18 k-points): from 1.8 min (4 steps) to 13 min (14 steps) on 16 vCPUs, summing to 3.4 h.", "r²SCAN single point, 52 runs: from 86 s (22 atoms, 576 k-points) to 28 min (88 atoms, 144 k-points) on 16 vCPUs, summing to 8.4 h.", "r²SCAN single point (22 atoms, 72 k-points): 1.7 min on 4 vCPUs (Intel Xeon).", "Together these used 190 vCPU-hours.", "Its runs, timed or not, include those on the perfect crystal."]}}